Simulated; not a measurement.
{"formula": "Tl4Y3BiSe8", "space_group": "R-3m", "property": "relaxed structure and formation energy", "method": {"name": "r²SCAN+rVV10", "program": "dft"}, "notes": ["A learned potential took the relaxation's first steps, and DFT finished it. No distortion of lower symmetry was looked for, except any that an order of spins or orbitals brings, so the crystal may be unstable against one.", "The values with spin–orbit coupling rest on a further run, with no atom moved. All the others leave it out. In our tests on four compounds of Pb, formation energies lay 0.12 eV per atom below measured enthalpies on average without the coupling, and 0.03 below with it.", "The hull is built from a list of measured and predicted phases of these elements, in the same method. Most of those were relaxed by a learned potential and then loosely by DFT, which in a few left the potential's cell as it was.", "In our tests the cohesive energies of 22 transition metals missed by 0.4 eV per atom on average, and a compound carries its elements' errors in proportion.", "Without spin–orbit coupling, which lowers free atoms of Tl, Pb, Bi and Po, the cohesive energy is too high.", "A label such as Tl1 counts that element's sites, in the structure's order.", "Our list of phases has no other structure of this formula, so none was compared.", "Without spin–orbit coupling, the gap in r²SCAN+rVV10 of a compound of Pb, Bi or Po can be far wider than the real one, as it is in PbTe and Bi₂Te₃.", "With spin–orbit coupling a gap in r²SCAN+rVV10 is usually too narrow, so it needn't be nearer the real one than the gap without."], "caution": "Some of these results are doubtful; see the notes after them.", "values": {"formation_energy_eV_per_atom": -1.329, "energy_above_hull_meV_per_atom": 3, "cohesive_energy_eV_per_atom": 4.24, "band_gap_eV": 0.93, "density_g_per_cm3": 6.93, "volume_Å3_per_atom": 28.85, "magnetic_order": "none", "formation_energy_with_spin_orbit_eV_per_atom": -1.273, "band_gap_with_spin_orbit_eV": 0.13, "dimensions_of_bonding": 3, "is_polar": false, "nearest_neighbours_Å": {"Y–Se": 2.87, "Bi–Se": 2.93, "Tl–Se": 3.24}, "neighbours": {"Tl1": "6 Se at 3.24 Å [TlSe₆ octahedron, angles 78 to 102°]", "Tl2": "6 Se at 3.30 Å [TlSe₆ octahedron, angles 78 to 102°]", "Y": "6 Se (4 at 2.87 and 2 at 2.88 Å) [YSe₆ octahedron]", "Bi": "6 Se at 2.93 Å [BiSe₆ octahedron]", "Se1": "3 Y at 2.88 Å and 3 Tl at 3.30 Å", "Se2": "2 Y at 2.87 Å, 1 Bi at 2.93 Å and 3 Tl (1 at 3.24 and 2 at 3.30 Å)"}, "lowest_mixture_of_other_formulas": [{"formula": "TlYSe2", "space_group": "R-3m", "share_of_atoms": 0.75, "formation_energy_eV_per_atom": -1.608, "structure_is_from": "the Materials Project"}, {"formula": "TlBiSe2", "space_group": "R-3m", "share_of_atoms": 0.25, "formation_energy_eV_per_atom": -0.505, "structure_is_from": "the Materials Project"}], "energy_above_that_mixture_meV_per_atom": 3}, "structure": {"cell": {"a": 8.341, "c": 22.978}, "sites": [["Tl", "3a", 0, 0, 0], ["Tl", "9e", 0.5, 0, 0], ["Y", "9d", 0.5, 0, 0.5], ["Bi", "3b", 0, 0, 0.5], ["Se", "6c", 0, 0, 0.2353], ["Se", "18h", 0.1634, 0.8366, 0.0968]], "relaxed_in": "r²SCAN+rVV10", "before_relaxation": {"source": "a calculated one from the Alexandria database", "space_group": "R-3m", "cell": {"a": 8.446, "c": 23.231}, "sites": [["Tl", "3a", 0, 0, 0], ["Tl", "9e", 0.5, 0, 0], ["Y", "9d", 0.5, 0, 0.5], ["Bi", "3b", 0, 0, 0.5], ["Se", "6c", 0, 0, 0.2347], ["Se", "18h", 0.1633, 0.8367, 0.0975]]}}, "notes_on_the_results": {"notes": ["Through its 6 Se, Tl1 shares edges with 6 Tl and 6 Y, and corners with 6 Bi. Through its 6 Se, Tl2 shares edges with 6 Tl, 4 Y and 2 Bi, and corners with 6 Y. Through its 6 Se, Y shares edges with 6 Tl, 4 Y and 2 Bi, and corners with 6 Tl. Through its 6 Se, Bi shares edges with 6 Tl and 6 Y, and corners with 6 Tl.", "The formation energy is relative to hcp Tl, hcp Y (ferromagnetic in r²SCAN+rVV10, unlike the real metal; the moments lower that metal by about 40 meV per Y atom), rhombohedral Bi and trigonal Se.", "No moments survive from a start with parallel spins.", "Whether the band gap is direct is left open, since the calculated cell is nearly 4 copies of a smaller one, whose bands it folds together."], "on_the_method": {"known_error": "On compounds with a large volume per atom in our tests, it missed measured formation enthalpies by 0.06 eV per atom and volumes by 1.7% on average. Its competing phases and elements may have used any of our builds. Put on one zero, their energies agreed within 0.13 meV per atom in nine of ten, but about one magnetic run in fifty ended in another state."}}, "run_times": {"relaxation_and_ground_state": ["The learned potential PET-MAD, first guess at the structure, which DFT may not use (16 atoms): 9 s on 4 vCPUs (AMD EPYC).", "r²SCAN+rVV10 single point, 2 runs (16 atoms): 11 s (16 k-points) and 30 s (25 k-points, spin-polarised) on 4 vCPUs (Intel Xeon).", "r²SCAN+rVV10 relaxation, 2 runs (16 atoms): 9 s (108 k-points, 2 steps) and 14 s (25 k-points, 5 steps) on 16 vCPUs (Intel Xeon).", "r²SCAN+rVV10 single point with band energies (16 atoms, 25 k-points, bands at 36 k-points): 17 s on 16 vCPUs (Intel Xeon).", "r²SCAN+rVV10 single point with band energies (16 atoms, 25 k-points, bands at 14 k-points): 24 s on 4 vCPUs (Intel Xeon).", "r²SCAN+rVV10+SOC single point with band energies, 2 runs (16 atoms, 16 k-points): 19 s (bands at 9 k-points) and 20 s (with a search for the band edges over many further k-points) on 16 vCPUs (Intel Xeon).", "Together these used 26 vCPU-minutes."]}}